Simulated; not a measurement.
{"formula": "Sr2NF", "space_group": "Fd-3m", "property": "point defect", "of": {"defect": "C on N's site"}, "method": {"name": "HSE06 supercell at one k-point, with the atoms held where r²SCAN left them after a search in PBEsol, and corrected for its size", "program": "VASP 6.6.1, with our DFT code for the band gap and the permittivities, and pydefect 0.10.1 for the correction", "known_error": "Only two deep acceptors' levels were checked, which were 0.06 and 0.13 eV deeper than measured."}, "notes": ["Each charge's spin was chosen in PBEsol, at a k-point that splits degenerate levels, so a higher one may be the true one. Only the nearest neighbours are listed, so longer bonds may be left out.", "The remaining notes are on the crystal's structure and ground state.", "The gap in r²SCAN is typically 20 to 30% too narrow, by our tests."], "caution": "Some of these results are doubtful; see the notes after them.", "structure": {"origin_choice": 2, "cell": {"a": 10.644}, "sites": [["Sr", "32e", 0.2411, 0.2411, 0.2411], ["N", "16c", 0, 0, 0], ["F", "16d", 0.5, 0.5, 0.5]], "relaxed_in": "r²SCAN", "starting_structure": "a calculated one from the Open Quantum Materials Database"}, "values": {"host_band_gap_eV": 2.45, "stable_charges": null, "transition_levels": [{"charges": "+2/+1", "above_valence_band_eV": null, "below_conduction_band_eV": null}, {"charges": "+1/0", "above_valence_band_eV": 1.03, "below_conduction_band_eV": 1.42}, {"charges": "0/-1", "above_valence_band_eV": 1.93, "below_conduction_band_eV": 0.52}]}, "ground_state": {"method": "r²SCAN", "program": "our DFT code", "energy_above_hull_meV_per_atom": 0, "magnetic_order": "none"}, "notes_on_the_results": {"notes": ["Charges from +3 to −1 were calculated, in a supercell of 64 atoms whose images lie 10.6 Å apart. There, at one mean-value k-point, away from Γ, VASP relaxed 15 defect structures with PBEsol, and then, with r²SCAN, the best at each charge that the defect held. A relaxation stops, often at its first step in the second functional, once it is predicted to gain under 4 meV more in the first or 8 meV in the second, and that gain is counted. One that runs out of steps may have up to 50 meV left. The size correction (after Kumagai and Oba) uses a static permittivity of 21.", "VASP then ran HSE06 on four of the defect's structures and on the perfect cell, with the atoms held. Those are the states that were stable in r²SCAN or might become so, and the hybrid hasn't tested any other charge. The valence-band top is the perfect cell's highest level, moved by r²SCAN's step from its k-point to the true top, and the gap of 2.4 eV is HSE06's by our DFT code.", "The study in r²SCAN has these doubts. At a charge of +2, but for the move of the valence-band top to HSE06's, holes are bound hardly more deeply than in the perfect crystal, if at all, and may lie on the host. So that charge isn't counted. Whether a charge more positive than +1 is stable isn't known, since that turns on an energy that this method can't give. The hybrid ran only on its structures, so a level beside a charge of +2 isn't settled here either.", "As the Fermi level rises through the gap, the defect's charge seems to go from +2 to +1, then 0, then −1. (+2/+1) isn't settled, and came out 0.03 eV above the valence-band top and 2.42 eV below the conduction-band bottom. (+1/0) lies 1.03 eV above the valence-band top and 1.42 eV below the conduction-band bottom. (0/−1) lies 1.93 eV above the valence-band top and 0.52 eV below the conduction-band bottom.", "Counting from the valence-band top, the study from r²SCAN's energies, in the same gap, has (+2/+1) at 0.36 eV; (+1/0) at 1.08 eV; (0/−1) at 1.99 eV. Not all of that study's levels are settled.", "At a charge of −1, it has 6 Sr at 2.60 Å, where N had 6 Sr at 2.57 Å. At a charge of 0, with one unpaired electron and 71% of the atoms' spin on one C, it has 6 Sr at 2.65 Å, where N had 6 Sr at 2.57 Å. At a charge of +1, with two unpaired electrons and 72% of the atoms' spin on one C, it has 6 Sr at 2.70 to 2.73 Å, where N had 6 Sr at 2.57 Å. At a charge of +2, with three unpaired electrons and 61% of the atoms' spin on one C, it has 6 Sr at 2.74 Å, where N had 6 Sr at 2.57 Å.", "That near the valence-band top, and at so high a charge, (+2/+1) may not lie in the gap at all, given the error of the correction for the cell's size.", "HSE06 often makes so wide a gap too narrow, by a few tenths of an eV or, in the widest, by over 2 eV, so levels may lie further from one edge or both than is given, and one just inside the true gap may be missed.", "Another form of this crystal is 2 meV per atom lower, so this one may be unstable to a distortion that this supercell can't hold."]}, "run_times": {"this_property": ["Our DFT code, r²SCAN single point (16 atoms, 3×3×3 k-mesh): 6 s on 4 vCPUs (AMD EPYC).", "Our DFT code, HSE06 single point with band energies (16 atoms, 3×3×3 k-mesh, bands at 2 k-points): 37 s on 16 vCPUs (AMD EPYC).", "Our DFT code, r²SCAN single point with band energies (16 atoms, 4×4×4 k-mesh, bands at 4 k-points): 9 s on 4 vCPUs (AMD EPYC).", "Our DFT code, r²SCAN DFPT Γ-point phonons, permittivity and Born charges with their ground state (16 atoms, 4×4×4 k-mesh, further k-points of its own for the field's response): 23 s on 16 vCPUs (AMD EPYC).", "pydefect, finite-size charge corrections, 20 runs: 2 to 3 s each on 4 vCPUs, summing to 50 s.", "Its runs, timed or not, include those on the perfect crystal, and the semilocal search for the defect's structures."]}}